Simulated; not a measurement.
{"formula": "Hf3Ga3Al2", "space_group": "Cmcm", "property": "plasma frequency and Fermi velocity", "method": {"name": "r²SCAN", "program": "The DFT code and BoltzTraP2 26.3.1", "known_error": "In our tests on 28 metals, its plasma frequencies missed the measured ones by 13% in the median and were mostly too high, most of all in the magnets Fe and FeSn, at 1.7 and 2.6 times the measured."}, "notes": ["BoltzTraP2 interpolated the bands from 947 irreducible k-points. The sums over the Fermi surface are at 300 K, without spin–orbit coupling. The plasma frequency is Drude's, unscreened. All electrons are taken to have one mean free path λ, which isn't calculated. Correlations that make electrons heavier are left out."], "values": {"plasma_frequency_eV": 2.81, "rms_fermi_velocity_1e5_m_per_s": 4.34, "resistivity_times_mean_free_path_1e-16_ohm_m2": 29.1, "lowest_plasma_frequency_eV": 2.55, "highest_plasma_frequency_eV": 3.03, "resistivity_times_mean_free_path_along_best_axis_1e-16_ohm_m2": 25.7, "resistivity_times_mean_free_path_along_worst_axis_1e-16_ohm_m2": 36.4}, "structure": {"cell": {"a": 3.952, "b": 10.363, "c": 13.693}, "sites": [["Hf", "4c", 0, 0.142, 0.25], ["Hf", "8f", 0, 0.4392, 0.1155], ["Ga", "4c", 0, 0.8705, 0.25], ["Ga", "8f", 0, 0.1093, 0.0386], ["Al", "8f", 0, 0.2777, 0.6066]], "relaxed_in": "r²SCAN", "starting_structure": "a calculated one from the Alexandria database"}, "ground_state": {"method": "r²SCAN", "program": "dft", "energy_above_hull_meV_per_atom": 29, "magnetic_order": "none"}, "notes_on_the_results": {"notes": ["The plasma frequency is 3.03 eV along c, 2.83 along a and 2.55 along b, with a root mean square of 2.81. On their own k-mesh, these sums have 0.28 states per eV and atom at the Fermi level.", "The resistivity times λ is 25.7 × 10⁻¹⁶ Ω m² along c, 27.3 along a and 36.4 along b, with a harmonic mean of 29.1."]}, "run_times": {"this_property": ["r²SCAN single point with band energies, 7 runs (16 atoms, 160 k-points): from 10 s (bands at 60 k-points) to 1.9 min (bands at 363 k-points) on 16 vCPUs, summing to 5.0 min.", "BoltzTraP2, band interpolation and Boltzmann transport, 4 runs (16 atoms): from 2 s (8 bands, 60 irreducible k-points) to 8 s (9 bands, 947 irreducible k-points) on 4 vCPUs, summing to 17 s.", "Together these used 81 vCPU-minutes."]}}